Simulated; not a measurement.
{"formula": "Rb2AgCrCl6", "space_group": "Fm-3m", "property": "effective masses", "method": {"name": "r²SCAN+U+rVV10 without spin–orbit coupling or phonons, as the bare bands' conductivity masses, averaged over each edge's carriers at 300 K", "program": "The DFT code and BoltzTraP2 26.3.1", "known_error": "We have no test on magnets, whose masses depend strongly on the functional and the U."}, "notes": ["The distance to the next band is the least at one k-point, among the states within 0.1 eV of the edge.", "The masses are averaged over magnetic domains.", "Spin–orbit coupling splits a degenerate valence top, and in our tests on nine cubic crystals made the holes' density-of-states mass 1.8 times lighter.", "The moments are held in their order, which a real crystal may have lost at 300 K. Another order, even of nearly the same energy, can halve or double a heavy mass.", "These masses can depend strongly on the U, and with the same U two codes differed by a quarter in one of our tests. Real carriers in such a crystal may hop as small polarons, which are left out.", "The remaining notes are on the crystal's structure and ground state.", "In our tests on five chlorides and bromides, the gap in r²SCAN with a U was up to 1.5 eV too narrow.", "r²SCAN+U+rVV10 can choose the wrong magnetic order, or give one to a crystal that really has none."], "values": {"electron_mass_mₑ": 0.92, "electron_density_of_states_mass_mₑ": 2.0, "effective_density_of_conduction_states_at_300_K_per_cm3": 7.2e+19, "distance_to_the_next_conduction_band_of_its_spin_eV": 0.57, "hole_mass_mₑ": 0.87, "hole_density_of_states_mass_mₑ": 7.1, "effective_density_of_valence_states_at_300_K_per_cm3": 4.7e+20, "distance_to_the_next_valence_band_of_its_spin_eV": 0.0}, "structure": {"cell": {"a": 10.02}, "sites": [["Rb", "8c", 0.25, 0.25, 0.25], ["Ag", "4a", 0, 0, 0], ["Cr", "4b", 0.5, 0.5, 0.5], ["Cl", "24e", 0.2643, 0, 0]], "relaxed_in": "r²SCAN+U+rVV10 (U = 1 eV on Cr)", "starting_structure": "a calculated one from the Alexandria database"}, "ground_state": {"method": "r²SCAN+U+rVV10", "program": "dft", "energy_above_hull_meV_per_atom": 0, "magnetic_order": "antiferromagnetic"}, "notes_on_the_results": {"notes": ["Two bands of one spin meet at the valence top, to within 5 meV.", "The magnetic cell is twice as large as the crystal's primitive cell. That folds the bands, so the next band can be the same one, brought from another wavevector."]}, "run_times": {"this_property": ["r²SCAN+U+rVV10 single point with band energies, 7 runs (20 atoms, 108 k-points, spin-polarised): from 18 s (bands at 16 k-points) to 1.9 min (bands at 320 k-points) on 16 vCPUs, summing to 8.1 min.", "BoltzTraP2, band interpolation and Boltzmann transport (20 atoms, 12 bands, 619 irreducible k-points): 9 s on 4 vCPUs (Intel Xeon).", "Together these used 2.2 vCPU-hours."]}}